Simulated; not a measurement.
{"title": "Co-reactant's ligand exchange, on β-Si₃N₄(0001) with 6.0 NH₂ and 6.0 NH per nm²: first BCl₃ binds at N–H and loses Cl as HCl; then NH₃ replaces the grafted group's Cl with NH₂, releasing HCl; and in this step NH₃ replaces the grafted group's Cl with NH₂, releasing HCl", "sort": "co-reactant's ligand exchange", "process": "Steps of this sort occur in a co-reactant's half-cycle of atomic layer deposition. These molecules and this surface are one of many combinations that were calculated for comparison, and need not be a working process.", "equation": "N–BCl(NH₂)* + NH₃ → N–B(NH₂)₂* + HCl", "notation": "A star marks what is bound to the surface. The atoms before a grafted atom count the surface's hydrogens that its ligands have taken, and it may be bonded to more.", "surface": "β-Si₃N₄(0001) with 6.0 NH₂ and 6.0 NH per nm², carrying the product of N–H* + BCl₃ → N–BCl₂* + HCl, and then of N–BCl₂* + NH₃ → N–BCl(NH₂)* + HCl. Its B atom is bonded to one NH of the face's own", "molecules": ["BCl₃, boron trichloride", "NH₃, ammonia", "HCl, hydrogen chloride"], "series": [{"series": "on β-Si₃N₄(0001) with 6.0 NH₂ and 6.0 NH per nm²: first MCl₃ binds at N–H and loses Cl as HCl; then NH₃ replaces the grafted group's Cl with NH₂, releasing HCl; and in this step NH₃ replaces the grafted group's Cl with NH₂, releasing HCl", "what_changes": "the central atom M", "here": "B"}, {"series": "on β-Si₃N₄(0001) with 6.0 NH₂ and 6.0 NH per nm²: NH₃ replaces one Cl of grafted BCl₃ after another", "what_changes": "the number of ligands already replaced", "here": 1}], "method": {"slab": "The slab was cut from the bulk crystal, with five atomic planes. Its lowest layers are held at the bulk's places, and their cut bonds are capped with H. Its top was annealed with the learned potential PET-MAD-S 1.6, and r²SCAN+rVV10 then chose among several forms. The cell has r²SCAN+rVV10's own lattice constants. The crystal's own narrow channels run straight through the slab, to its held back. For this record DFT relaxed all but the 60 held atoms of the slab's 163 (BSi₄₅N₇₀H₄₆Cl), in a periodic cell of 13.16 by 13.16 Å at 120° (1.50 nm²) that is 25 Å high. Any DFT that went into making the slab beforehand, as for its lattice constants, was done in our DFT code, another plane-wave PAW code.", "dft": "Plane-wave PAW DFT in VASP 6.6.1, with a cutoff of 500 eV, the Γ point alone, Gaussian smearing of 0.01 eV and a dipole correction. Each gas is one molecule in a box, at the same cutoff. The PAW datasets are VASP's B_GW, Cl_h, H_GW, N_GW_new and Si, whose projectors are applied in real space on slabs. Structures were converged on r²SCAN+rVV10's own forces, to 0.03 eV/Å unless a doubt says otherwise, by our optimiser, in which a learned potential only chooses the next point. Each energy is then a single point from a fresh start, with its total moment held at a whole number. Where a closed shell on a slab had orbitals that polarise easily, or a narrow gap, a start with opposed moments was tried too, and a triplet if that won, if the gap was narrow or, in r²SCAN+rVV10, if one atom had filled and empty levels close together. A molecule with a small gap was tried at other total moments. Other methods began from r²SCAN+rVV10's moments, and on a slab kept an open shell's total. The lowest state is given, and that search can miss a lower one. The values in HSE06-D3(BJ), rev-vdW-DF2 and RPBE are such single points on r²SCAN+rVV10's structures, and not those methods' own minima or saddles. RPBE has no dispersion term, so can put a state that dispersion binds, as it does a large adsorbed molecule, far too high. Short launches in RPBE start each run, seed its spins, and print the charges of r²SCAN+rVV10's orbitals, which they then hold still. Their energies and forces, of which VASP can warn, aren't used.", "search": "Paths were searched with the potential PET-MAD (PET-MAD-S 1.6, learned from r²SCAN without spin), with D3(BJ) added. From 4 choices of reacting atoms it relaxed 284 poses with the bonds half made, tried to climb from 39 of them to saddles, and drove the bonds from 20 other starts, and found 15 paths, repeats included. The choices were of these sorts: at the grafted B, with the molecule's hydrogen going straight to the Cl; at the grafted B, with the proton brought to an NH bonded to one B and one Si; at the grafted B, with the proton brought to an NH₂ bonded to one B; at the grafted B, with the proton brought to an NH bonded to two Si. A second learned potential made 169 further searches for saddles and relaxed 200 poses of the adsorbed gas. 10 of the lowest paths were then tried in DFT. The record gives one that runs downhill from the gas if there is one, and otherwise the lowest, preferring those without side reactions. Each saddle has a negative curvature in DFT, and was followed down on both sides. A lower path, or another reaction altogether, may exist. Any barrier between the gas and the path's start wasn't searched for in DFT.", "zero_point_terms": "They are harmonic, from the vibrations of 11 atoms at and around the reacting bonds, with all the others held. Each is for r²SCAN+rVV10's own states, and needn't suit a method whose value is between others. DFT's are from central differences of 0.03 Å, which soften the turning of an X–H, so that a free H₂'s or HF's reads up to about 200i cm⁻¹. "}, "known_errors": ["This sort of step missed our check against measurements. Against 4 measured apparent activation energies, of silanes with silica's OH and of water with Al–CH₃, with zero-point terms added, r²SCAN+rVV10 was off by 0.27 eV on average (31% of their mean size), and too low in 2. On the same structures the error was 0.26 eV (30%) in HSE06-D3(BJ), 0.28 eV (33%) in rev-vdW-DF2, 0.48 eV (56%) in RPBE. Of 5 differences over 0.3 eV between those cases, r²SCAN+rVV10 had the right sign in 3, and was off by 0.45 eV (55%) on average. One reference was measured in supercritical CO₂, and one is our slope through two measured rates. No barrier of a metal precursor, or on a nitride, was checked. As a rough test of energies, one molecule's ligand exchanges in r²SCAN+rVV10 released this share of a whole cycle's measured heat, which includes the film's condensation: 72% for Al₂O₃. These checks, and any counts of repeated searches, are from calculations in our DFT code, another code. On our DFT code's structures for 81 cases, VASP's barriers and energies differed from that code's by a mean 0.016 eV in r²SCAN+rVV10 (1.4% of their mean size), by 0.009 eV or less in HSE06-D3(BJ) and RPBE (under 1%), and by 0.031 eV in rev-vdW-DF2 (3%). In the 38 quickest of 64 cases that were repeated whole, r²SCAN+rVV10's values differed by a median 0.013 eV (1%). But three of those searches ended with another path or site, and had values up to fourfold, or 1.5 eV, apart.", "In 97 random steps of this kind, searched with one potential, a second search with twice the tries found a path more than 0.1 eV lower, or one with no barrier, in 16, where barriers averaged 0.9 eV. Three slower ones hadn't ended, and neither search can find a mechanism that wasn't among its routes.", "In our DFT code, a finer k-mesh moved barriers and reaction energies by under 0.01 eV on average (under 1%), and by 0.17 eV at most.", "Energies are electronic ones, extrapolated to no smearing, with no zero-point, thermal or entropy terms and no spin–orbit coupling. They hold for this slab and coverage, and the slab's size wasn't varied for this case."], "doubts": ["Some of these results are doubtful; see the notes after them."], "reacting_bonds": {"site_and_mechanism": "at the grafted B, with the proton brought to an NH₂ bonded to one B", "bonds_to_form": ["B159–N164"], "bonds_to_break": ["N164–H165", "B159–Cl160"], "pairs_that_the_search_drew_together": ["H165–Cl160", "H165–N161"]}, "outcome": "Two saddles were found on the path. The path's largest rise is from the path's end to the products apart.", "values": [{"quantity": "barrier", "definition": "The energy of saddle 2 less that of the adsorbed complex. It's the path's largest rise from a minimum to a later saddle. The path itself starts 0.24 eV above the latter, and no barrier between those two was calculated. In RPBE, another of the path's saddles or minima gives a larger value, which is the one given.", "eV": {"r²SCAN+rVV10": 0.42, "HSE06-D3(BJ)": 0.43, "rev-vdW-DF2": 0.38, "RPBE": 0.37}, "agreement": "The slab's 3 methods with dispersion span 0.05 eV, or 12% of r²SCAN+rVV10's value.", "zero_point_term_to_add_eV": {"r²SCAN+rVV10": -0.12}}, {"quantity": "saddle's energy from the gas", "definition": "The energy of saddle 2 less that of the reactants apart. It's negative where the saddle lies below the gas's level. In RPBE, another of the path's saddles or minima gives a larger value, which is the one given.", "eV": {"r²SCAN+rVV10": -0.04, "HSE06-D3(BJ)": -0.02, "rev-vdW-DF2": -0.02, "RPBE": 0.35}, "agreement": "The slab's 3 methods with dispersion agree on the sign, and span 0.02 eV. RPBE, without dispersion, has the opposite sign to r²SCAN+rVV10.", "zero_point_term_to_add_eV": {"r²SCAN+rVV10": -0.02}}, {"quantity": "reverse barrier", "definition": "The energy of saddle 2 less that of the path's end. It's the largest such rise on the way back from the path's end. In RPBE, another of the path's saddles or minima gives a larger value, which is the one given.", "eV": {"r²SCAN+rVV10": 0.44, "HSE06-D3(BJ)": 0.44, "rev-vdW-DF2": 0.41, "RPBE": 0.36}, "agreement": "The slab's 3 methods with dispersion span 0.03 eV, or 7% of r²SCAN+rVV10's value.", "zero_point_term_to_add_eV": {"r²SCAN+rVV10": -0.13}}, {"quantity": "largest rise", "definition": "Each method's own largest rise from one state to a later one, between the reactants and the products, among the states that it calculated. In r²SCAN+rVV10 it's from the path's end to the products apart.", "eV": {"HSE06-D3(BJ)": 0.76, "rev-vdW-DF2": 0.71, "RPBE": 0.37}, "zero_point_term_to_add_eV": {"r²SCAN+rVV10": -0.16}}, {"quantity": "adsorption energy", "definition": "The energy of the adsorbed complex less that of the reactants apart. It's negative where the gas binds, before it reacts. Only places near the reacting sites were searched.", "eV": {"r²SCAN+rVV10": -0.46, "HSE06-D3(BJ)": -0.45, "rev-vdW-DF2": -0.4, "RPBE": -0.03}, "agreement": "The slab's 3 methods with dispersion agree on the sign, and span 0.06 eV, or 13% of r²SCAN+rVV10's value.", "zero_point_term_to_add_eV": {"r²SCAN+rVV10": 0.1}}, {"quantity": "reaction energy", "definition": "The energy of the products apart less that of the reactants apart. It's negative where the step releases energy. The surface after was relaxed from this path's end, and may not be in its lowest form.", "eV": {"r²SCAN+rVV10": 0.29, "HSE06-D3(BJ)": 0.3, "rev-vdW-DF2": 0.27, "RPBE": 0.33}, "agreement": "The slab's 3 methods with dispersion agree on the sign, and span 0.03 eV, or 10% of r²SCAN+rVV10's value. RPBE, without dispersion, has the same sign as r²SCAN+rVV10.", "zero_point_term_to_add_eV": {"r²SCAN+rVV10": -0.06}}, {"quantity": "reaction energy before anything leaves", "definition": "The energy of the path's end less that of the reactants apart. At the path's end the acid is a salt, with its proton on N161, 1.8 Å from the halide.", "eV": {"r²SCAN+rVV10": -0.48, "HSE06-D3(BJ)": -0.46, "rev-vdW-DF2": -0.44, "RPBE": -0.01}, "agreement": "The slab's 3 methods with dispersion agree on the sign, and span 0.04 eV, or 8% of r²SCAN+rVV10's value.", "zero_point_term_to_add_eV": {"r²SCAN+rVV10": 0.11}}, {"quantity": "desorption energy of what leaves", "definition": "The energy of the products apart less that of the path's end. It includes the surface's relaxation afterwards, and no barrier to it was searched for. At the path's end the acid is a salt, with its proton on N161, 1.8 Å from the halide.", "eV": {"HSE06-D3(BJ)": 0.76, "rev-vdW-DF2": 0.71, "RPBE": 0.34}, "zero_point_term_to_add_eV": {"r²SCAN+rVV10": -0.16}}], "rate_constants": {"about": "log₁₀ of rates in s⁻¹ over one saddle at one site, by harmonic transition-state theory. Each takes its method's energies, and r²SCAN+rVV10's quantum vibrations of the atoms that the zero-point terms cover, with those under 50 cm⁻¹ raised to that. The spread is that of the methods with dispersion. It isn't the whole error, since tunnelling, other paths, anharmonic motion and the other atoms' entropy are left out. None is given where a barrier is too low for the theory, or from a molecule that the method binds by under 3kT. They haven't been checked against measurements, and aren't rates of growth or etching.", "tables": [{"of": "From the gas over saddle 2. It's for a free site and an ideal gas at 1 Torr, and holds while adsorbed molecules mostly desorb again. None is given where they would mostly fill the site. In RPBE another saddle or minimum gives a larger rise, so there the step is probably slower. The products lie above this saddle, so the whole step can be far slower.", "rates": [{"celsius": 100, "log10_per_second": {"r²SCAN+rVV10": 4.1, "HSE06-D3(BJ)": 3.9, "rev-vdW-DF2": 3.9, "RPBE": -0.2}, "spread_in_decades": 0.2}, {"celsius": 200, "log10_per_second": {"r²SCAN+rVV10": 4.0, "HSE06-D3(BJ)": 3.8, "rev-vdW-DF2": 3.9, "RPBE": 0.6}, "spread_in_decades": 0.2}, {"celsius": 300, "log10_per_second": {"r²SCAN+rVV10": 4.0, "HSE06-D3(BJ)": 3.8, "rev-vdW-DF2": 3.9, "RPBE": 1.2}, "spread_in_decades": 0.2}, {"celsius": 400, "log10_per_second": {"r²SCAN+rVV10": 4.0, "HSE06-D3(BJ)": 3.9, "rev-vdW-DF2": 3.9, "RPBE": 1.6}, "spread_in_decades": 0.1}]}, {"of": "From the adsorbed complex over saddle 2. The molecule can desorb instead, so this doesn't rank gases by how readily they react. In RPBE another saddle or minimum gives a larger rise, so there the step is probably slower. The products lie above this saddle, so the whole step can be far slower.", "rates": [{"celsius": 100, "log10_per_second": {"r²SCAN+rVV10": 9.5, "HSE06-D3(BJ)": 9.4, "rev-vdW-DF2": 10.0, "RPBE": null}, "spread_in_decades": 0.6}, {"celsius": 200, "log10_per_second": {"r²SCAN+rVV10": 10.4, "HSE06-D3(BJ)": 10.4, "rev-vdW-DF2": 10.9, "RPBE": null}, "spread_in_decades": 0.5}, {"celsius": 300, "log10_per_second": {"r²SCAN+rVV10": 11.1, "HSE06-D3(BJ)": 11.0, "rev-vdW-DF2": 11.5, "RPBE": null}, "spread_in_decades": 0.5}, {"celsius": 400, "log10_per_second": {"r²SCAN+rVV10": 11.6, "HSE06-D3(BJ)": 11.5, "rev-vdW-DF2": 11.9, "RPBE": null}, "spread_in_decades": 0.4}]}, {"of": "Backwards from the path's end over saddle 2. The molecule can desorb instead, so this doesn't rank gases by how readily they react. In RPBE another saddle or minimum gives a larger rise, so there the step is probably slower.", "rates": [{"celsius": 100, "log10_per_second": {"r²SCAN+rVV10": 9.5, "HSE06-D3(BJ)": 9.5, "rev-vdW-DF2": 9.8, "RPBE": 11.4}, "spread_in_decades": 0.3}, {"celsius": 200, "log10_per_second": {"r²SCAN+rVV10": 10.6, "HSE06-D3(BJ)": 10.6, "rev-vdW-DF2": 10.8, "RPBE": null}, "spread_in_decades": 0.2}, {"celsius": 300, "log10_per_second": {"r²SCAN+rVV10": 11.3, "HSE06-D3(BJ)": 11.3, "rev-vdW-DF2": 11.5, "RPBE": null}, "spread_in_decades": 0.2}, {"celsius": 400, "log10_per_second": {"r²SCAN+rVV10": 11.8, "HSE06-D3(BJ)": 11.8, "rev-vdW-DF2": 12.0, "RPBE": null}, "spread_in_decades": 0.2}]}]}, "notes": ["Where two minima follow each other on the path, the saddle between them wasn't located. They can differ in conformation or in bonding.", "A separate search over sites and conformers found no product of this equation alone that lies more than 0.05 eV below this path's.", "The first search's path had its top at -0.04 eV from the reactants apart in r²SCAN+rVV10, and a saddle at which none of the step's bonds was clearly changing. So the search was repeated from another seed. That gave a path whose saddles and end reach -0.04 eV, and whose last energy, with any further reactions, is +0.30 eV. It was less sound or not clearly better, so this record gives the first. The first's last energy is +0.29 eV.", "HSE06-D3(BJ)'s exact exchange is on VASP's coarser grid (PRECFOCK = Fast). "], "states": {"about": "All of these are r²SCAN+rVV10's, unless a key names another method. An atom's number is its place in the cell, and a bonded neighbour is any atom within about 1.3 times the sum of the covalent radii, which at a saddle can be a mere contact. Energies count from the surface before the step, with any arriving gas far away. An imaginary wavenumber is from DFT's curvature along a direction that the optimiser's model gave, so its size is roughly a lower limit. Stiff vibrations are the harmonic ones above 1300 cm⁻¹, of the atoms around the reacting bonds alone. A slab's gap and edges are those of the whole thin slab at its k-points, surface states and underside included, so they aren't the material's own. Where a molecule has no bound empty level, its LUMO is a state of its box. The dipole is the whole cell's, and is positive where its positive end is on top. Bader's charges are from VASP's smooth valence density, in basins that critic2 found, and in tests lay up to 0.23 e from those of our DFT code (about 6% of Si's, and 10% of H's). ", "in_order": [{"state": "the surface before the step", "is": "a minimum", "lengths_Å": {"B159–Cl160": 1.81}, "stiff_vibrations_per_cm": [1329, 1417, 1575, 3384, 3539, 3683], "bonded_neighbours_Å": {"B159": "N134 1.41, N161 1.41, Cl160 1.81", "Cl160": "B159 1.81", "N161": "H162 1.00, H163 1.01, B159 1.41"}, "bader_charges_e": {"B159": 2.21, "Cl160": -0.76, "N161": -1.67}, "gap_eV": {"r²SCAN+rVV10": 3.97, "HSE06-D3(BJ)": 4.44}, "band_edges_from_the_vacuum_eV": {"r²SCAN+rVV10": {"highest_filled": -4.73, "lowest_empty": -0.76}, "HSE06-D3(BJ)": {"highest_filled": -5.35, "lowest_empty": -0.9}}, "dipole_e_Å": 0.35}, {"state": "the arriving gas", "is": "a molecule of NH₃", "lengths_Å": {"N164–H165": 1.01}, "stiff_vibrations_per_cm": [1663, 1665, 3449, 3570, 3574], "bonded_neighbours_Å": {"N164": "H166 1.01, H165 1.01, H167 1.01", "H165": "N164 1.01"}, "bader_charges_e": {"N164": -1.23, "H165": 0.41}, "homo_lumo_gap_eV": {"r²SCAN+rVV10": 6.21, "HSE06-D3(BJ)": 6.75}}, {"state": "the adsorbed complex", "is": "a minimum off the path, the lowest that was found with the gas whole, which may lie at another site", "energy_eV": -0.46, "lengths_Å": {"N164–H165": 1.02, "N164–H154": 2.0, "H166–N143": 2.07}, "bonded_neighbours_Å": {"N143": "H144 1.02, H149 1.02, Si90 1.74", "H154": "N151 1.03", "N164": "H167 1.01, H166 1.02, H165 1.02", "H165": "N164 1.02", "H166": "N164 1.02"}, "bader_charges_e": {"N143": -1.64, "H154": 0.5, "N164": -1.34, "H165": 0.46, "H166": 0.46, "sum over the atoms from the gas": 0.0}, "gap_eV": {"r²SCAN+rVV10": 3.92, "HSE06-D3(BJ)": 4.41}, "dipole_e_Å": 0.33}, {"state": "the path's start", "is": "a minimum", "energy_eV": -0.22, "lengths_Å": {"B159–N164": 1.64, "N164–H165": 1.02, "B159–Cl160": 2.08, "H165–Cl160": 2.73, "H165–N161": 3.39}}, {"state": "saddle 1", "is": "a saddle", "energy_eV": -0.18, "lengths_Å": {"B159–N164": 1.59, "N164–H165": 1.02, "B159–Cl160": 2.47, "H165–Cl160": 2.5, "H165–N161": 3.27}, "angles_deg": {"H165–N164–B159": 106, "Cl160–B159–N164": 88}, "bonded_neighbours_Å": {"B159": "N134 1.41, N161 1.43, N164 1.59", "Cl160": "none", "N161": "H162 1.01, H163 1.01, B159 1.43", "N164": "H166 1.02, H165 1.02, H167 1.04, B159 1.59", "H165": "N164 1.02"}, "bader_charges_e": {"B159": 2.23, "Cl160": -0.79, "N161": -1.67, "N164": -1.47, "H165": 0.52}, "gap_eV": {"r²SCAN+rVV10": 3.86, "HSE06-D3(BJ)": 4.33}, "dipole_e_Å": 0.35}, {"state": "intermediate 1", "is": "a minimum", "energy_eV": -0.43, "lengths_Å": {"B159–N164": 1.53, "N164–H165": 1.15, "B159–Cl160": 3.45, "H165–Cl160": 1.73, "H165–N161": 2.8}}, {"state": "intermediate 2", "is": "a minimum", "energy_eV": -0.43, "lengths_Å": {"B159–N164": 1.54, "N164–H165": 1.14, "B159–Cl160": 3.5, "H165–Cl160": 1.77, "H165–N161": 2.65}}, {"state": "saddle 2", "is": "a saddle", "energy_eV": -0.04, "lengths_Å": {"B159–N164": 1.43, "N164–H165": 2.45, "B159–Cl160": 3.81, "H165–Cl160": 1.29, "H165–N161": 2.37}, "angles_deg": {"H165–N164–B159": 76, "Cl160–B159–N164": 69}, "imaginary_wavenumber_per_cm": 355, "bonded_neighbours_Å": {"B159": "N134 1.43, N164 1.43, N161 1.44", "Cl160": "H165 1.29", "N161": "H162 1.01, H163 1.01, B159 1.44", "N164": "H166 1.01, H167 1.01, B159 1.43", "H165": "Cl160 1.29"}, "bader_charges_e": {"B159": 2.27, "Cl160": -0.37, "N161": -1.65, "N164": -1.65, "H165": 0.34}, "gap_eV": {"r²SCAN+rVV10": 3.76, "HSE06-D3(BJ)": 4.23}, "dipole_e_Å": 0.55}, {"state": "the path's end", "is": "a minimum", "energy_eV": -0.48, "lengths_Å": {"B159–N164": 1.41, "N164–H165": 2.73, "B159–Cl160": 3.58, "H165–Cl160": 1.8, "H165–N161": 1.11}, "bonded_neighbours_Å": {"B159": "N134 1.40, N164 1.41, N161 1.53", "Cl160": "none", "N161": "H162 1.02, H163 1.03, H165 1.11, B159 1.53", "N164": "H167 1.01, H166 1.01, B159 1.41", "H165": "N161 1.11"}, "bader_charges_e": {"B159": 2.25, "N161": -1.56, "N164": -1.66, "H165": 0.53}, "gap_eV": {"r²SCAN+rVV10": 3.99, "HSE06-D3(BJ)": 4.5}, "dipole_e_Å": 0.08}, {"state": "the surface after the step", "is": "a minimum", "lengths_Å": {"B159–N164": 1.43}, "bonded_neighbours_Å": {"B159": "N161 1.43, N164 1.43, N134 1.43", "N161": "H162 1.01, H163 1.01, B159 1.43", "N164": "H166 1.01, H167 1.01, B159 1.43"}, "bader_charges_e": {"B159": 2.27, "N161": -1.67, "N164": -1.64}, "gap_eV": {"r²SCAN+rVV10": 3.74, "HSE06-D3(BJ)": 4.18}, "band_edges_from_the_vacuum_eV": {"r²SCAN+rVV10": {"highest_filled": -4.31, "lowest_empty": -0.57}, "HSE06-D3(BJ)": {"highest_filled": -4.93, "lowest_empty": -0.75}}, "dipole_e_Å": 0.7}, {"state": "the leaving gas", "is": "a molecule of HCl", "lengths_Å": {"H165–Cl160": 1.28}, "stiff_vibrations_per_cm": [2978], "bonded_neighbours_Å": {"Cl160": "H165 1.28", "H165": "Cl160 1.28"}, "bader_charges_e": {"Cl160": -0.3, "H165": 0.3}, "homo_lumo_gap_eV": {"r²SCAN+rVV10": 7.79, "HSE06-D3(BJ)": 8.31}}]}, "structures": {"about": "Positions in Å of the reacting groups and the atoms that hold them, with the vacuum along +z. The slab is periodic in its plane, so two bonded atoms may be printed a cell apart. The minima and saddles are r²SCAN+rVV10's.", "the path's start": "N134 2.01 8.85 14.33; B159 1.88 8.95 15.77; Cl160 3.62 9.68 16.63; N161 0.72 9.63 16.36; H162 0.84 10.01 17.29; H163 0.30 10.34 15.78; N164 1.99 7.42 16.34; H165 2.93 7.07 16.19; H166 1.79 7.38 17.34; H167 1.34 6.78 15.84", "saddle 1": "N134 1.91 8.83 14.33; B159 1.79 8.95 15.73; Cl160 4.02 9.58 16.55; N161 0.90 9.84 16.41; H162 1.14 10.13 17.34; H163 0.55 10.63 15.87; N164 1.98 7.53 16.42; H165 2.98 7.32 16.36; H166 1.73 7.54 17.40; H167 1.44 6.80 15.92", "saddle 2": "N134 2.01 8.90 14.40; B159 2.36 9.20 15.75; Cl160 5.53 10.53 17.39; N161 2.20 10.52 16.30; H162 2.20 10.67 17.30; H163 1.57 11.15 15.82; N164 2.98 8.20 16.56; H165 4.50 10.12 16.73; H166 3.15 8.27 17.54; H167 3.28 7.32 16.16", "the path's end": "N134 1.89 8.86 14.41; B159 2.22 9.12 15.74; Cl160 5.23 10.58 17.01; N161 2.45 10.57 16.16; H162 1.85 10.87 16.93; H163 2.32 11.20 15.35; N164 2.39 8.17 16.76; H165 3.50 10.66 16.53; H166 2.94 8.39 17.58; H167 2.38 7.19 16.55"}, "notes_on_the_results": {"doubts": ["At saddle 2 none of the step's own bonds is clearly forming or breaking: each is either well beyond a bond's length or little changed by the unstable mode, in which H165 moves most. So it's either a very loose saddle or that of another motion on the way, such as a group's turning. Values that rest on it are this path's, and a better path may lie lower."]}, "run_times": ["search for the lowest product with the learned potential PET-MAD and D3(BJ), 3 runs (163 to 167 atoms): 568 to 928 s each on 16 vCPUs (AMD EPYC).", "first guesses at the step's saddles with the learned potential PET-MAD and D3(BJ), 4 runs (163 to 167 atoms): 538 to 947 s each on 16 vCPUs (AMD EPYC, Intel Xeon).", "relaxations with a learned potential, and not DFT, 5 runs (161 to 167 atoms): 38 to 60 s each on one shared H100.", "checks of the proposed structures with the learned potential PET-MAD and D3(BJ), 5 runs (163 to 167 atoms): 48 to 280 s each on 8 vCPUs (AMD EPYC, Intel Xeon).", "search for the step's paths with the learned potential PET-MAD and D3(BJ), 2 runs (167 atoms): 11,800 to 17,641 s each on 16 vCPUs (AMD EPYC, Intel Xeon).", "searches for saddles and their ends with a learned potential, and not DFT, 6 runs (167 atoms): 25 to 579 s each on one shared H100.", "single points of a molecule or a capped cluster in HSE06-D3(BJ), ωB97M-V, r²SCAN+rVV10, in a triple-zeta basis, in PySCF (4 atoms): 7 s on 8 vCPUs (Intel Xeon).", "CCSD(T) of a molecule or a capped cluster in a triple-zeta basis, with MP2 in a quadruple-zeta one, in PySCF (4 atoms): 7 s on 8 vCPUs (Intel Xeon)."]}